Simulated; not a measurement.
{"formula": "Hf2N2S", "space_group": "P-3m1", "property": "point defect", "of": {"defect": "F on S's site"}, "method": {"name": "DD-RSH-CAM supercell at one k-point, with the atoms held where r²SCAN left them after a search in PBEsol, and corrected for its size", "program": "VASP 6.6.1, with our DFT code for the band gap and the permittivities, and pydefect 0.10.1 for the correction", "known_error": "Seventeen donors' levels were 0.19 eV from measured ones on average, but the six deeper than 0.1 eV were 0.4 off and the worst 1.7."}, "notes": ["Charges from +1 to −1 were calculated, in a supercell of 60 atoms whose images lie 9.6 Å apart. There, at one mean-value k-point, away from Γ, VASP relaxed eleven defect structures with PBEsol, and then, with r²SCAN, the best at each charge that the defect held. A relaxation stops, often at its first step in the second functional, once it is predicted to gain under 4 meV more in the first or 8 meV in the second, and that gain is counted. One that runs out of steps may have up to 50 meV left. The size correction (after Kumagai and Oba) uses a static permittivity of 21 to 25 by axis.", "Only the nearest neighbours are listed, so longer bonds may be left out.", "A shallow level's depth isn't the hybrid's own, since the model takes its mass and permittivity from the study in r²SCAN.", "The remaining notes are on the crystal's structure and ground state.", "A real form can lie above another if it is made at high pressure or temperature. DFT can also misrank two forms, as r²SCAN puts rutile above anatase, and hcp Co above bcc.", "The gap in r²SCAN is typically 20 to 30% too narrow, by our tests."], "caution": "Some of these results are doubtful; see the notes after them.", "structure": {"cell": {"a": 3.579, "c": 6.418}, "sites": [["Hf", "2d", "1/3", "2/3", 0.2966], ["N", "2d", "1/3", "2/3", 0.6342], ["S", "1a", 0, 0, 0]], "relaxed_in": "r²SCAN", "starting_structure": "a calculated one from the Materials Project"}, "values": {"host_band_gap_eV": 1.89, "stable_charges": [1, 0], "transition_levels": [{"charges": "+1/0", "above_valence_band_eV": 1.88, "below_conduction_band_eV": 0.01, "kind": "shallow donor"}]}, "ground_state": {"method": "r²SCAN", "program": "our DFT code", "energy_above_hull_meV_per_atom": 15, "magnetic_order": "none"}, "notes_on_the_results": {"notes": ["VASP then ran DD-RSH-CAM on two of the defect's structures and on the perfect cell, with the atoms held. Those are the states that were stable in r²SCAN or might become so, and the hybrid hasn't tested any other charge. The valence-band top is the perfect cell's highest level, moved by r²SCAN's step from its k-point to the true top, and the gap of 1.9 eV is DD-RSH-CAM's by our DFT code. These values leave out spin–orbit coupling, which hardly changes the ground state's gap. DD-RSH-CAM's share of exact exchange falls from 100% at short range to 13% at long range, which is the inverse of the crystal's electronic permittivity, and is half way between at 0.3 Å. Where a band edge is made of d levels whose shell isn't full, DD-RSH-CAM's gap can be far too wide: by 1 to 3 eV in the monoxides from MnO to NiO (Liu et al., 2020, J. Phys.: Condens. Matter 32, 015502). In our tests it is 0.7 eV too wide in TiO₂, whose shell is empty, and in LiCoO₂, whose cobalt has no moment, it is 6.5 eV where HSE06 gives 4.2.", "As the Fermi level rises through the gap, the defect's charge goes from +1 to 0. (+1/0) is shallow: no deeper state of its electron was found, and a hydrogen-like model with a calculated band mass of 0.44 free-electron masses binds it by roughly 0.012 eV. No negative state was found to be stable in the gap.", "Counting from the valence-band top, the study from r²SCAN's energies, in HSE06's gap of 1.8 eV, has (+1/0) shallow, about 0.012 eV from the conduction-band bottom by a hydrogen-like model.", "At a charge of +1, it has 4 Hf at 2.57 to 3.11 Å and 5 N at 2.74 to 3.10 Å, where S had 6 Hf at 2.81 Å and 6 N at 3.13 Å (of which 2 Hf are now 3.17 Å away and 1 N is now 3.43 Å away), and lies 0.4 Å off the site.", "In DD-RSH-CAM some of the charge is in a band at a charge of 0, so that state is left out.", "At a charge of −1 the extra electrons spread widely from each of the search's usual starting structures that settled in PBEsol, whose conduction band lies too low. So four distorted starting structures were relaxed again at a k-point where that band lies 0.19 eV higher. None gave a settled structure with those electrons localised in the gap. A DX centre isn't ruled out.", "These further numbers aren't settled. A state at a charge of 0 isn't counted, since some of the charge is in a band. If it is counted, then by DD-RSH-CAM's own states, at +1 and 0, (+1/0) lies 0.19 eV inside the conduction band. The energy of so spread an electron depends on the cell. At its one k-point, the perfect crystal's lowest empty level lies 0.72 eV above the conduction-band bottom, and the electron gains up to 0.24 eV by exchange with itself.", "The remaining notes are on the crystal's structure and ground state.", "The crystal lies 15 meV per atom above another structure of this formula, one built by analogy with a form of Zr₂N₂S, in space group P6_3/mmc."]}, "run_times": {"this_property": ["Our DFT code, r²SCAN DFPT permittivity and Born charges with their ground state (5 atoms, 243 k-points, further k-points of its own for the field's response): 20 s on 4 vCPUs (AMD EPYC).", "Our DFT code, RPA@r²SCAN dielectric matrix at one q-point with its ground state (5 atoms, 9 k-points, 639 empty bands, 150 eV screening cutoff): 7 s on 4 vCPUs (AMD EPYC).", "Our DFT code, DD-RSH-CAM single point (5 atoms, 243 k-points): 21 s on 16 vCPUs (AMD EPYC).", "Our DFT code, r²SCAN single point (5 atoms, 196 k-points): 5 s on 4 vCPUs (AMD EPYC).", "Our DFT code, HSE06 single point (5 atoms, 243 k-points): 13 s on 16 vCPUs (AMD EPYC).", "Our DFT code, r²SCAN single point with band energies (5 atoms, 320 k-points, bands at 4 k-points): 5 s on 4 vCPUs (AMD EPYC).", "Our DFT code, r²SCAN DFPT Γ-point phonons, permittivity and Born charges with their ground state (5 atoms, 243 k-points, further k-points of its own for the field's response): 32 s on 4 vCPUs (AMD EPYC).", "pydefect, finite-size charge corrections, 10 runs: 2 to 3 s each on 4 vCPUs (AMD EPYC), summing to 21 s.", "Its runs, timed or not, include those on the perfect crystal, and the semilocal search for the defect's structures."]}}